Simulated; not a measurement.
{"formula": "Ti2Ru5AlB2", "space_group": "P4/mbm", "property": "orbital make-up of the electronic states", "method": {"name": "r²SCAN, with Löwdin's projections of the states", "program": "our DFT code", "known_error": "In our tests on 61 crystals, our DFT code and VASP agreed within 0.05 eV on a centre and 1 point on a share nine times in ten, but another choice of orbitals often changes a share by 10 to 60% of itself, and typically moves a centre by 0.1 eV, or by 0.3 for an early metal's d and 0.7 for a metal's p."}, "notes": ["Our DFT code projects the states on free atoms' orbitals, made orthogonal by Löwdin's method, and our own script averages over energy, so counts and shares are approximate.", "A shell's centre is the mean energy of the middle 80% of its filled states, over all its element's atoms, and its marks are the means around their 10% and 90% points. Its count includes its share of the bonds, so a formally empty shell has one too.", "Energies are from the Fermi level, and states are counted down to −12 eV, or −17 for Ti 3d, Al 3p and B 2p. A shell may have gaps between its marks, so its centre is a mean and needn't be a level. Weight in a distant band can pull a mark far out, and the centre too.", "Densities of states are of both spins, and are converged to about 5%, except beside narrow peaks and in dips. Those at the Fermi level are averaged over about 0.1 eV, so beside a steep edge they take in its tail.", "The rest of the states lies in shells that aren't named, such as most elements' outer s, or in no orbital, as between the atoms. Most metals' empty p shells aren't projected on, so their neighbours' counts and shares take in part of that weight."], "structure": {"cell": {"a": 9.138, "c": 2.977}, "sites": [["Ti", "4g", 0.1748, 0.6748, 0], ["Ru", "2c", 0, 0.5, 0.5], ["Ru", "8j", 0.0725, 0.213, 0.5], ["Al", "2a", 0, 0, 0], ["B", "4g", 0.3741, 0.8741, 0]], "relaxed_in": "r²SCAN", "starting_structure": "a calculated one from the Alexandria database"}, "values": {"filled_shells": {"Ti 3d": {"electrons_per_atom": 2.7, "centre_eV": -1.99, "lower_mark_eV": -4.6, "upper_mark_eV": -0.3}, "Ru 4d": {"electrons_per_atom": 7.3, "centre_eV": -2.65, "lower_mark_eV": -5.4, "upper_mark_eV": -0.6}, "Al 3p": {"electrons_per_atom": 2.2, "centre_eV": -3.24, "lower_mark_eV": -6.3, "upper_mark_eV": -0.8}, "B 2p": {"electrons_per_atom": 2.4, "centre_eV": -4.17, "lower_mark_eV": -6.1, "upper_mark_eV": -1.3}}, "states_at_the_fermi_level_per_eV_per_atom": 0.54, "mean_states_per_eV_per_atom_in_ranges_from_the_fermi_level": {"−1.5 to 0 eV": 1.01, "−0.3 to 0 eV": 0.7, "0 to 0.3 eV": 0.47, "0 to 1.5 eV": 0.33}, "shares_at_the_fermi_level_percent": {"Ru 4d": 67, "Ti 3d": 18, "B 2p": 3, "Al 3p": 3, "the rest": 9}, "states_at_the_fermi_level_per_eV_per_atom_of_its_element": {"Ti 3d": 0.49, "Ru 4d": 0.71, "Al 3p": 0.15, "B 2p": 0.089}}, "ground_state": {"method": "r²SCAN", "program": "our DFT code", "energy_above_hull_meV_per_atom": 0, "magnetic_order": "none"}, "notes_on_the_results": {"notes": ["Within 1.5 eV of the Fermi level the density of states, per eV and atom and averaged over about 0.1 eV, is highest (1.18) at −0.65 eV. Within 1.5 eV of the Fermi level it is lowest (0.21) at +1.25 eV."]}, "run_times": {"this_property": ["Our DFT code, r²SCAN single point with density of states (20 atoms, 192 k-points, 1,408-point k-mesh for the density of states): 44 s on 16 vCPUs (AMD EPYC)."]}}